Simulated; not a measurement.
{"formula": "CuAl3", "space_group": "P4_2/n", "property": "plasma frequency and Fermi velocity", "method": {"name": "r²SCAN", "program": "The DFT code and BoltzTraP2 26.3.1", "known_error": "In our tests on 28 metals, its plasma frequencies missed the measured ones by 13% in the median and were mostly too high, most of all in the magnets Fe and FeSn, at 1.7 and 2.6 times the measured."}, "notes": ["The sums over the Fermi surface are at 300 K, without spin–orbit coupling. The plasma frequency is Drude's, unscreened. All electrons are taken to have one mean free path λ, which isn't calculated. Correlations that make electrons heavier are left out."], "caution": "Some of these results are doubtful; see the notes after them.", "structure": {"origin_choice": 2, "cell": {"a": 9.894, "c": 4.872}, "sites": [["Cu", "8g", 0.043, 0.2039, 0.0211], ["Al", "8g", 0.0287, 0.5795, 0.7454], ["Al", "8g", 0.1099, 0.2178, 0.5306], ["Al", "8g", 0.1433, 0.6678, 0.2314]], "relaxed_in": "r²SCAN", "starting_structure": "a calculated one from the Alexandria database"}, "values": {"plasma_frequency_eV": 5.91, "rms_fermi_velocity_1e5_m_per_s": 8.23, "resistivity_times_mean_free_path_1e-16_ohm_m2": 12.6, "lowest_plasma_frequency_eV": 5.33, "highest_plasma_frequency_eV": 6.18, "resistivity_times_mean_free_path_along_best_axis_1e-16_ohm_m2": 11.7, "resistivity_times_mean_free_path_along_worst_axis_1e-16_ohm_m2": 15.0}, "ground_state": {"method": "r²SCAN", "program": "dft", "energy_above_hull_meV_per_atom": 65, "magnetic_order": "none"}, "notes_on_the_results": {"notes": ["The plasma frequency is 6.18 eV in the ab plane and 5.33 along c, with a root mean square of 5.91. On their own k-mesh, these sums have 0.29 states per eV and atom at the Fermi level.", "The resistivity times λ is 11.7 × 10⁻¹⁶ Ω m² in the ab plane and 15.0 along c, with a harmonic mean of 12.6.", "A check of the slopes at some points suggests that the interpolation makes the plasma frequency about 4% too low."]}, "run_times": {"this_property": ["r²SCAN single point with band energies, 34 runs (32 atoms, 90 k-points): from 7 s (bands at 30 k-points) to 2.6 min (bands at 574 k-points) on 16 vCPUs, summing to 42 min.", "BoltzTraP2, band interpolation and Boltzmann transport, 5 runs (32 atoms): from 5 s (11 bands, 30 irreducible k-points) to 21 s (14 bands, 1,161 irreducible k-points) on 4 vCPUs (AMD EPYC), summing to 52 s.", "BoltzTraP2, band interpolation and Boltzmann transport, 2 runs (32 atoms, 14 bands): 47 s (3,249 irreducible k-points) and 4.5 min (9,180 irreducible k-points) on 32 vCPUs (AMD EPYC).", "Together these used 14 vCPU-hours."]}}